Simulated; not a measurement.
{"formula": "Pd8Sn2Se", "space_group": "C2/m", "property": "electric field gradients and quadrupole couplings", "method": {"name": "r²SCAN", "program": "dft", "known_error": "In our tests on 74 crystals, 83 quadrupole couplings of various elements lay typically 10% from the measured ones, and within 25% four times in five, though small ones can be far off."}, "notes": ["The gradients are for atoms at rest. Vzz is the tensor's principal value of largest size. A site's number counts its element's sites in the structure's order.", "Spin–orbit coupling is left out, which can move the gradients at and beside Sn. In our tests it moved some heavy elements' by next to nothing, and Bi's in Bi₂Se₃ by over half."], "caution": "Some of these results are doubtful; see the notes after them.", "values": {"sites": {"Pd1": {"Vzz_1e21_V_per_m2": null}, "Pd2": {"Vzz_1e21_V_per_m2": null}, "Pd3": {"Vzz_1e21_V_per_m2": null}, "Pd4": {"Vzz_1e21_V_per_m2": null}, "Sn": {"Vzz_1e21_V_per_m2": -6.15, "asymmetry": 0.69}, "Se": {"Vzz_1e21_V_per_m2": 4.54, "asymmetry": 0.7, "Vzz_axis": "along b"}}}, "structure": {"cell": {"a": 14.903, "b": 4.548, "c": 5.745, "beta": 111.01}, "sites": [["Pd", "4i", 0.1252, 0, 0.4091], ["Pd", "4i", 0.1494, 0, 0.9158], ["Pd", "4i", 0.3083, 0, 0.7755], ["Pd", "4i", 0.4936, 0, 0.241], ["Sn", "4i", 0.3208, 0, 0.3149], ["Se", "2a", 0, 0, 0]], "relaxed_in": "r²SCAN", "starting_structure": "a calculated one from the Alexandria database"}, "ground_state": {"method": "r²SCAN", "program": "dft", "energy_above_hull_meV_per_atom": 62, "magnetic_order": "none"}, "notes_on_the_results": {"notes": ["In 10²¹ V/m², Vzz comes out as +0.84 (asymmetry 0.33) at Pd1, +2.3 (asymmetry 0.50) at Pd2, +3.51 (asymmetry 0.25) at Pd3 and +1.67 (asymmetry 0.74) at Pd4. That isn't given as a value, since it's what is left of large parts that cancel, on which our codes have disagreed.", "By Löwdin's projections, Se's p orbital along the axis of Vzz holds 1.44 electrons, and the two across it 1.43 each on average. These counts move charge from anions to cations, so they compare only between sites with like neighbours, and to about 0.03 electron. In our tests an imbalance of under 0.2 electron followed the gradient poorly.", "At Sn, a coarser mesh of k-points may change the gradient by up to a quarter, or by 0.04 × 10²¹ V/m² where it is small."]}, "run_times": {"this_property": ["r²SCAN single point with electric field gradients, 2 runs (11 atoms): 33 s (540 k-points) and 83 s (1,125 k-points) on 16 vCPUs (Intel Xeon).", "r²SCAN single point (11 atoms, 540 k-points): 54 s on 16 vCPUs (Intel Xeon).", "Together these used 45 vCPU-minutes."]}}